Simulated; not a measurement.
{"formula": "In3CrZr3S8", "space_group": "P2_1/m", "property": "band gap", "method": {"name": "HSE06, without phonons or spin–orbit coupling", "program": "dft", "known_error": "In our tests HSE06 left no gap in two magnets that are measured to have one of about 1 eV or more."}, "notes": ["The calculation keeps the crystal's symmetry, so it could miss a gap that needs orbitals or charges to order, or atoms to pair.", "The remaining notes are on the crystal's structure and ground state.", "Without a U, r²SCAN can turn an insulating sulfide or selenide with moments into a metal, as r²SCAN did GaV₄S₈ in our tests, though most such metals had no gap in HSE06 either.", "r²SCAN can give a metal moments that are too large, or that the real one lacks, and can choose the wrong order."], "caution": "The crystal's structure or ground state is in some doubt; see the notes after the results.", "structure": {"cell": {"a": 9.024, "b": 7.205, "c": 11.438, "beta": 105.65}, "sites": [["In", "2a", 0, 0, 0], ["In", "2d", 0.5, 0, 0.5], ["In", "2e", 0.2101, 0.25, 0.2403], ["Cr", "2e", 0.7493, 0.25, 0.2505], ["Zr", "2b", 0.5, 0, 0], ["Zr", "2c", 0, 0, 0.5], ["Zr", "2e", 0.2493, 0.25, 0.7441], ["S", "2e", 0.2105, 0.25, 0.5136], ["S", "2e", 0.2932, 0.25, 0.9774], ["S", "2e", 0.7106, 0.25, 0.0284], ["S", "2e", 0.7882, 0.25, 0.4722], ["S", "4f", 0.0502, 0.5109, 0.7331], ["S", "4f", 0.45, 0.5113, 0.7668]], "relaxed_in": "r²SCAN", "starting_structure": "a calculated one from the Alexandria database"}, "values": {"band_gap_eV": 0.0}, "ground_state": {"method": "r²SCAN", "program": "dft", "energy_above_hull_meV_per_atom": 73, "band_gap_eV": 0.0, "magnetic_order": "antiferromagnetic", "kind_of_order_is_decided_in_this_method": false}, "notes_on_the_results": {"notes": ["The remaining notes are on the crystal's structure and ground state.", "The crystal's relaxation began in space group R-3m with 15 atoms in the primitive cell, and didn't keep that symmetry.", "The magnetic order is undecided, since the lowest states are too close to rank with confidence.", "Against the structure on which the magnetic orders were first compared, the lowest one's relaxation strains the crystal by up to 1.5% and shifts atoms by up to 0.34 Å.", "The ground state's Fermi level lies about 0.7 eV above a gap of about 0.7 eV, with 8 electrons between them for every 60 atoms."]}, "run_times": {"this_property": ["HSE06 single point with band energies, 2 runs (60 atoms, 4 k-points, bands at 3 k-points, spin-polarised): 58 to 99 min each on 32 vCPUs (AMD EPYC).", "PBEsol+U single point, 6 runs (60 atoms, 4 k-points, spin-polarised): 16 to 30 s each on 16 vCPUs (AMD EPYC), summing to 2.5 min.", "PBEsol+U search for the lowest filling of the orbitals (60 atoms, 4 k-points, spin-polarised, light settings): 15 min on 16 vCPUs (AMD EPYC).", "Together these used 88 vCPU-hours."]}}